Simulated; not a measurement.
{"formula": "Ba2ZnBi2", "space_group": "Ibam", "property": "point defect", "of": {"defect": "Zn on Ba's site"}, "method": {"name": "r²SCAN+rVV10 supercell at one k-point, searched from several starting structures in PBEsol, corrected for its size, and set against HSE06's band edges", "program": "VASP 6.6.1, with our DFT code for the band edges and the permittivity, and pydefect 0.10.1 for the correction"}, "notes": ["Charges from +2 to −2 were calculated, in a supercell of 50 atoms whose images lie 13.4 Å apart. There, at one mean-value k-point, away from Γ, VASP relaxed 16 defect structures with PBEsol, and then, with r²SCAN+rVV10, the best at each charge that the defect held. A relaxation stops, often at its first step in the second functional, once it is predicted to gain under 4 meV more in the first or 8 meV in the second, and that gain is counted. One that runs out of steps may have up to 50 meV left. The size correction (after Kumagai and Oba) uses a static permittivity of 17 to 26 by axis.", "An electron that might trap itself beside it wasn't sought. Only the nearest neighbours are listed, so longer bonds may be left out.", "The remaining notes are on the crystal's structure and ground state.", "Without spin–orbit coupling, the gap in r²SCAN+rVV10 of a compound of Pb, Bi or Po can be far wider than the real one, as it is in PbTe and Bi₂Te₃.", "With spin–orbit coupling a gap in r²SCAN+rVV10 is usually too narrow, so it needn't be nearer the real one than the gap without."], "caution": "Some of these results are doubtful; see the notes after them.", "structure": {"cell": {"a": 7.299, "b": 14.372, "c": 7.096}, "sites": [["Ba", "8j", 0.207, 0.3647, 0], ["Zn", "4a", 0, 0, 0.25], ["Bi", "8j", 0.2088, 0.1129, 0]], "relaxed_in": "r²SCAN+rVV10", "starting_structure": "a measured one from the Crystallography Open Database"}, "values": {"host_band_gap_eV": 0.55, "stable_charges": [0, -2], "further_charges_may_be_stable": true, "transition_levels": [{"charges": "0/-2", "above_valence_band_eV": 0.19, "below_conduction_band_eV": 0.36}], "formation_energy_with_fermi_level_at_valence_band_top_eV": {"0": 1.52, "-2": 1.9}, "formation_energy_with_fermi_level_in_mid_gap_eV": 1.35, "growth_for_these_energies": {"favours_the_defect": "most", "chemical_potentials_from_elements_at_0_K_eV": {"Zn": -0.07, "Ba": -2.17}, "in_equilibrium_with": ["solid Ba₂Bi₃ from the Materials Project", "solid BaZn₁₃ from the Materials Project"]}, "opposite_growth": {"chemical_potentials_from_elements_at_0_K_eV": {"Zn": -0.12, "Ba": -1.53}, "in_equilibrium_with": ["solid BaZn₁₃ from the Materials Project", "solid Ba₅Bi₄ (structure by analogy)"], "adds_to_formation_energy_eV": 0.69}}, "ground_state": {"method": "r²SCAN+rVV10", "program": "our DFT code", "energy_above_hull_meV_per_atom": 0, "magnetic_order": "none"}, "notes_on_the_results": {"notes": ["Aligned by the mean electrostatic potential, HSE06's valence-band top lies 0.12 eV below r²SCAN+rVV10's, and its conduction-band bottom 0.16 eV above r²SCAN+rVV10's, whose gap is 0.27 eV with the supercell's settings. Spin–orbit coupling is left out, and may narrow that gap by up to about 1 eV. Unless it is said below, a deep level stays put while those edges move, so its depth changes by that edge's shift.", "The level (0/−2) is where those two charges cross, but the charge −1 may be stable between them, since its hole might trap itself in so polar a crystal, and no distortion that would trap it was calculated. The charge of 0 may not be stable at all, since the state at a charge of −1 may lie lower.", "At a charge of 0, it has 3 Bi at 2.80 to 2.86 Å and 1 Zn at 3.08 Å, where Ba had 2 Zn at 3.39 Å and 6 Bi at 3.62 to 3.68 Å (of which 1 Zn is now 3.93 Å away and 3 Bi are now 4.81 to 5.11 Å away), and lies 1.9 Å off the site. At a charge of −2, it has 2 Zn at 2.61 Å and 2 Bi at 2.96 to 3.06 Å, where Ba had 2 Zn at 3.39 Å and 6 Bi at 3.62 to 3.68 Å (of which 4 Bi are now 3.98 to 4.32 Å away), and lies 0.8 Å off the site, and 2 Zn atoms have moved 1.5 Å towards the defect's site.", "These further numbers aren't settled. By r²SCAN+rVV10's own states, at 0, −1 and −2, (−1/−2) lies 0.13 eV inside the valence band.", "The remaining notes are on the crystal's structure and ground state.", "Spin–orbit coupling takes the ground state's density of states at the Fermi level from 0.00 to 0.07 per eV per atom."], "on_the_method": {"known_error": "This sort of defect wasn't checked systematically, but donors' levels deeper than 0.1 eV were 0.4 eV from measured ones on average, and anion vacancies' 0.6 eV; formation energies were 0.5 eV off for Schottky and Frenkel pairs, nearly all in halides, and a like calculation of neutral oxygen vacancies was 0.8 eV off."}}, "run_times": {"this_property": ["Our DFT code, r²SCAN single point, 2 runs (10 atoms): 9 s (32 k-points) and 12 s (120 k-points) on 4 vCPUs (AMD EPYC).", "Our DFT code, r²SCAN single point with band energies (10 atoms, 72 k-points, bands at 80 k-points): 10 s on 16 vCPUs (AMD EPYC).", "Our DFT code, r²SCAN single point with band energies (10 atoms, 72 k-points, bands at 22 k-points): 17 s on 4 vCPUs (AMD EPYC).", "Our DFT code, HSE06 single point with band energies (10 atoms, 48 k-points, bands at 2 k-points): 96 s on 16 vCPUs (Intel Xeon).", "Our DFT code, r²SCAN single point with band energies (10 atoms, 48 k-points, bands at 4 k-points): 13 s on 4 vCPUs (Intel Xeon Platinum 8488C).", "Our DFT code, r²SCAN DFPT Γ-point phonons, permittivity and Born charges with their ground state (10 atoms, 120 k-points, 7×7×7 k-mesh for the density and further k-points of its own for the field's response): 11 s on one H100 GPU.", "pydefect, finite-size charge corrections, 15 runs: 2 to 4 s each on 4 vCPUs (Intel Xeon), summing to 36 s.", "Its runs, timed or not, include those on the perfect crystal, and any on an element, but not those behind its hull of competing phases."]}}